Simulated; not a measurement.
{"formula": "TaNb2Te6", "space_group": "C2/m", "property": "Bader charges", "method": {"name": "r²SCAN+rVV10, with Bader's analysis of the density", "program": "our DFT code", "known_error": "In our tests on over 100 crystals, our DFT code's and VASP's mean charges of an element differed by 0.01 e in the median, and by about 0.3 e at most, in perchlorates, where our DFT code's match a calculation with all the electrons."}, "notes": ["Sites are numbered by element in the order of the structure's list, and are given only where an element's atoms differ by 0.05 e or more.", "A Bader charge is not an oxidation state: in a salt it's usually smaller, and in an alloy it also counts how the atoms share the space.", "Our own script averages the atoms' charges, and gives any maximum of the density on a bond between two like atoms of a non-metal or metalloid to those atoms.", "Electrons between the atoms, as in an electride, count as an atom's unless the density has a maximum there.", "The values leave out spin–orbit coupling.", "The remaining notes are on the crystal's structure and ground state.", "The crystal lies 10 meV per atom above another structure of this formula, one built by analogy with a form of MnNb₂Te₆, in space group Cm."], "values": {"mean_charges_e": {"Ta": 1.1, "Nb": 1.18, "Te": -0.58}, "charges_of_unlike_sites_e": {"Te1": -0.58, "Te2": -0.53, "Te3": -0.62}, "mean_basin_volumes_Å3": {"Ta": 16.4, "Nb": 15.3, "Te": 32.1}}, "structure": {"cell": {"a": 14.824, "b": 3.66, "c": 9.443, "beta": 110.77}, "sites": [["Ta", "2a", 0, 0, 0], ["Nb", "4i", 0.362, 0, 0.7111], ["Te", "4i", 0.0043, 0, 0.3063], ["Te", "4i", 0.2954, 0, 0.381], ["Te", "4i", 0.3527, 0, 0.9884]], "relaxed_in": "r²SCAN+rVV10", "starting_structure": "a calculated one, made by putting other elements into a structure from the Materials Project or the Crystallography Open Database and relaxing it with the learned potential PET-OMat"}, "ground_state": {"method": "r²SCAN+rVV10", "program": "our DFT code", "energy_above_hull_meV_per_atom": 10, "magnetic_order": "none"}, "run_times": {"this_property": ["Our DFT code, r²SCAN+rVV10 single point with Bader charges (9 atoms, 441 k-points): 18 s on 16 vCPUs (AMD EPYC)."]}}